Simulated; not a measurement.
{"formula": "SrCrP2O7", "space_group": "P2_1/c", "property": "a calculation that gave no result", "of": {"calculation": "magnetocrystalline anisotropy", "settings": {"functional": "r2SCAN", "self-consistent": false}}, "method": {"name": "magnetocrystalline anisotropy, for the crystal as relaxed in r²SCAN+U (U = 1 eV on Cr)", "program": "dft"}, "notes": ["The remaining notes are on the crystal's structure and ground state.", "In our tests on oxides, the gap in r²SCAN with a U missed measured ones by 0.5 eV on average, and was about as often too wide as too narrow.", "r²SCAN+U can choose the wrong magnetic order, or give one to a crystal that really has none."], "structure": {"cell": {"a": 5.441, "b": 8.302, "c": 13.639, "beta": 113.18}, "sites": [["Sr", "4e", 0.0081, 0.1574, 0.2215], ["Cr", "4e", 0.3206, 0.6448, 0.6108], ["P", "4e", 0.3285, 0.1973, 0.0141], ["P", "4e", 0.4072, 0.0389, 0.6612], ["O", "4e", 0.1244, 0.1815, 0.9013], ["O", "4e", 0.1842, 0.0616, 0.6995], ["O", "4e", 0.2577, 0.099, 0.0948], ["O", "4e", 0.3149, 0.1165, 0.5448], ["O", "4e", 0.3337, 0.6237, 0.7663], ["O", "4e", 0.3822, 0.6645, 0.472], ["O", "4e", 0.4748, 0.6351, 0.1498]], "relaxed_in": "r²SCAN+U (U = 1 eV on Cr)", "starting_structure": "a measured one from the Crystallography Open Database"}, "ground_state": {"method": "r²SCAN+U", "program": "dft", "energy_above_hull_meV_per_atom": 0, "magnetic_order": "antiferromagnetic"}, "notes_on_the_results": {"notes": ["The anisotropy is not settled, since the spins' response to spin–orbit coupling comes out unstable. An unstable response may be the method's fault, or the calculated collinear order may be no minimum."]}, "run_times": {"this_calculation": ["r²SCAN single point with force-theorem magnetic anisotropy, stopped by an error, 3 runs (88 atoms, 12 k-points, spin-polarised): 4.0 to 6.1 min each on 16 vCPUs (AMD EPYC), summing to 14 min."]}}